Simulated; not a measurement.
{"fragment": "Rh(CH2CHCH2)(CO)2", "formula": "RhC5H5O2", "face": "RhAl(110)", "about": "Part of a network of reactions for the thermal atomic layer deposition of RhAl on itself. The slab was cut from the crystal at rev-vdW-DF2's lattice (a = 2.990 Å), and is 6.4 Å thick, with its lowest 50% of atoms held and Al and Rh outermost. In rev-vdW-DF2 it had the lowest surface energy of 8 endings of 5 low-index faces that aren't polar, each in its smallest cell, at chemical potentials midway between those of the film's equilibria with its two neighbouring solids. In rev-vdW-DF2's tests of this slab with Cl, CO and an adatom, a finer k-mesh than the energies' moved an energy of adsorption by up to 0.04 eV (2.3%), a wider cell (where the site was the same) by 0.009 eV (0.5%), and more held layers by 0.06 eV (3.7%), where the percentages are of those energies' mean size.", "method": "Plane-wave PAW DFT. rev-vdW-DF2 made the structures and vibrations, from starts that learned potentials proposed, and r²SCAN+rVV10, optB88-vdW and RPBE are single points on those structures. optB88-vdW is close kin to rev-vdW-DF2, so their agreement shows little, and RPBE has no dispersion, so it binds large fragments too weakly. A star marks what is adsorbed. Each fragment is alone in its cell on a clean face, where a film that grows is crowded and rough. Energies are electronic, with no zero-point energy unless they say so. The slab is Al32Rh32, with its lowest 32 atoms held, in a cell of 1.01 nm² by 25 Å, with a dipole correction. Its k-mesh is 2×2 shifted for structures and 3×3 for energies, which are extrapolated from a Gaussian smearing of 0.2 eV. Each energy had a search for lower electronic states. rev-vdW-DF2's also tested for a magnet, and the other methods have spin only where it found one. Free molecules and solids were relaxed in rev-vdW-DF2 too, in cells and meshes of their own, and each method has one cutoff for them and the slab. Atoms count as bonded within 1.22 times the sum of their covalent radii plus 0.1 Å, and hollows of different stacking aren't told apart. Wavenumbers are with the slab held still, so by the reduced mass the stretch of a bond to one of its atoms is too low, by up to about half where that atom is much the lighter.", "search": "The learned potential PET-MAD relaxed 112 starts, which were made by bringing the free molecule down onto the face, and as that could put its centre on the slab, 72 more that were docked. It then tried 96 changes to the lowest. Another learned potential relaxed 144 more starts. DFT relaxed 5 of the proposed structures.", "known_errors": ["Against 9 binding energies of H, O and small molecules on Ru, Rh and Ir, derived from measurements, the mean absolute error was 0.33 eV (29% of the mean size) in rev-vdW-DF2, 0.49 (43%) in r²SCAN+rVV10, 0.33 (29%) in optB88-vdW and 0.29 (25%) in RPBE. In rev-vdW-DF2, all of them were too strong. RPBE's error is mostly that of NH₃ and two alkanes, which it binds too weakly or not at all. In rev-vdW-DF2, 7 differences between them of over 0.2 eV (0.61 on average) were 25% off, and 100% had the right sign. So rev-vdW-DF2 missed our pass mark (0.2 eV and 25%, with differences under 50% off and 85% right in sign). Trends between faces are barely tested. No measured case had a halogen, a precursor or a large ligand, or was on Mo or a compound.", "In all 26 whole reactions that were checked against tabulated enthalpies (of metal halides, carbonyls and RuO₄), all four methods put the way from the gaseous precursor to the film too far uphill, by a mean 1.6 to 1.9 eV a molecule (47% to 57% of the mean size). Their spread doesn't show this error, and how it's shared among the steps is unknown.", "A random 75 early fragments were searched again, about three times as hard and from another seed. In rev-vdW-DF2 that found a state over 0.1 eV lower (3% of a mean formation energy) in 6 of them, by at most 0.8 eV. The larger ones among them had had about 50 to 65 starts on PET-MAD, where later ones have 112."], "adsorption_energy_eV": {"reaction": "Rh(CH2CHCH2)(CO)2(g) → Rh(CH2CHCH2)(CO)2*", "rev-vdW-DF2": -2.96, "r²SCAN+rVV10": -3.33, "optB88-vdW": -2.89, "RPBE": -1.47, "range": "1.86 eV, 70% of their mean size (0.44 eV without RPBE)", "signs": "agree"}, "formation_energy_eV": {"reaction": "Rh(solid) + 5 CH4(g) + 2 H2O(g) → Rh(CH2CHCH2)(CO)2* + 9.5 H2(g)", "rev-vdW-DF2": 4.72, "r²SCAN+rVV10": 5.29, "optB88-vdW": 4.55, "RPBE": 6.25, "range": "1.70 eV, 33% of their mean size (0.74 eV without RPBE)", "signs": "agree"}, "desorption": {"about": "Whole, by detailed balance with an ideal gas, assuming that every collision sticks with no barrier, on 15 sites a nm². It may react sooner. The adsorbate's atoms vibrate harmonically on a rigid slab, with imaginary modes and those under 50 cm⁻¹ raised to that, which understates the entropy of what is loosely bound.", "°C": [200, 300, 400], "rev-vdW-DF2_zero_point_change_on_adsorbing_eV": 0.01, "free_energy_of_adsorption_at_10_Pa_eV": {"rev-vdW-DF2": [-1.49, -1.19, -0.9], "r²SCAN+rVV10": [-1.86, -1.57, -1.27], "optB88-vdW": [-1.42, -1.13, -0.83], "RPBE": [0.0, 0.29, 0.59]}, "log10_rate_constant_per_s": {"rev-vdW-DF2": [-12.1, -6.8, -3.1], "r²SCAN+rVV10": [-16.1, -10.0, -5.8], "optB88-vdW": [-11.4, -6.2, -2.6], "RPBE": [3.7, 6.3, 8.1], "range": [19.8, 16.3, 13.9], "range_without_RPBE": [4.7, 3.8, 3.2]}}, "in_rev-vdW-DF2": {"bonded": "Rh to 1 Al and 2 Rh; C to 1 Rh (×2)", "bonds_to_the_slab_Å": {"Rh1–Al(s)": [2.44], "Rh1–Rh(s)": [2.79, 2.79], "C10–Rh(s)": [1.97], "C12–Rh(s)": [1.97]}, "own_bonds_Å": {"Rh1–C2": 2.19, "Rh1–C5": 2.16, "C2–C5": 1.41, "Rh1–C7": 2.19, "C5–C7": 1.41, "Rh1–C10": 2.1, "C10–O11": 1.18, "Rh1–C12": 2.1, "C12–O13": 1.18}, "bader_charge_e": -0.63, "bader_charges_e": {"Rh1": -0.02, "C2": -0.11, "C5": -0.05, "C7": -0.11, "C10": 0.8, "O11": -1.11, "C12": 0.8, "O13": -1.11}, "work_function_eV": {"clean": 5.05, "with_it": 4.63}, "d_band_centre_of_the_bonded_atoms_when_clean_eV": -1.61, "largest_move_of_a_slab_atom_Å": 0.21, "wavenumbers_cm-1": "50 64 68 75 96 112 135 165 212 220 333 346 354 376 388 404 426 427 468 490 744 748 898 920 934 983 1007 1204 1215 1377 1453 1487 1809 1824 3027 3028 3049 3117 3118", "poses_and_their_eV_above_it_on_the_structures_mesh": [["Rh to 2 Al and 2 Rh; C to 1 Rh (×3)", -0.01], ["Rh to 1 Al and 2 Rh; C to 1 Rh (×2)", 0.0], ["Rh to 1 Al and 2 Rh; C to 1 Rh (×2)", 0.08], ["Rh to 2 Al and 2 Rh; C to 1 Rh (×3)", 0.11], ["Rh to 1 Al and 2 Rh; C to 1 Rh (×3)", 0.38]], "structure_Å": "Rh1 0.00 0.00 2.10; C2 1.56 0.39 3.59; H3 0.98 0.88 4.37; H4 2.47 0.90 3.27; C5 1.43 -1.00 3.37; H6 2.21 -1.54 2.82; C7 0.18 -1.61 3.58; H8 0.02 -2.64 3.25; H9 -0.49 -1.24 4.36; C10 -2.02 -0.54 1.97; O11 -2.75 -0.63 2.89; C12 -0.18 2.09 1.97; O13 -0.35 2.80 2.89; Al(s) 0.94 -0.67 -0.06; Rh(s) -0.04 1.87 0.02; Rh(s) -1.77 -0.59 0.02"}, "run_times": ["a search for a fragment's poses with the learned potential PET-MAD (77 atoms): 790 s on 16 vCPUs (AMD EPYC).", "relaxations with a learned potential, and not DFT (77 atoms): 37 s on one shared H100.", "rev-vdW-DF2 relaxation of a slab, 6 runs (64 to 77 atoms): 21 to 276 s each on 16 vCPUs (AMD EPYC, Intel Xeon).", "rev-vdW-DF2 single point on a slab, with a search for lower electronic states, 4 runs (64 to 77 atoms): 12 to 182 s each on 16 vCPUs (AMD EPYC).", "r²SCAN+rVV10 single point on a slab, with a search for lower electronic states, 2 runs (64 to 77 atoms): 72 to 105 s each on 16 vCPUs (AMD EPYC).", "optB88-vdW single point on a slab, with a search for lower electronic states, 2 runs (64 to 77 atoms): 21 to 46 s each on 16 vCPUs (AMD EPYC).", "RPBE single point on a slab, with a search for lower electronic states, 2 runs (64 to 77 atoms): 18 to 21 s each on 16 vCPUs (AMD EPYC).", "rev-vdW-DF2 force constants of an adsorbate by finite differences in the DFT code, 3 runs (77 atoms): 254 to 333 s each on 16 vCPUs (AMD EPYC)."]}